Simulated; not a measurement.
{"title": "an adsorbed TaO taking F from the terrace, and leaving as TaOF, on Ta(110) with 1 F on the cell's terrace", "sort": "a metal adatom's uptake of a ligand, and its desorption", "process": "chemical etching, by neutral molecules or atoms in a vacuum, with no ions, light or solvent", "equation": "*TaO + *F → TaOF(g)", "notation": "A star marks an atom or group that is bound to the metal, and (g) one molecule in the gas. The adatom is written with every ligand that touches it, whether or not that also touches the terrace.", "surface": "Ta(110), with one Ta adatom as *TaO, and 1 further F on the terrace in each cell (0.8 per nm²). A learned potential relaxed 240 arrangements, and DFT 3 of the lowest that have just those ligands on the adatom, a further F near it and a whole terrace. The lowest that kept those ligands and the terrace in DFT began the search for paths. But the energies count from a form that r²SCAN+rVV10 puts about 0.19 eV lower. It came from a later check, which compared the minima that DFT had already met with any new ones that a learned potential proposed and DFT relaxed, with the further F at any distance. Another may be lower still.", "series": [{"series": "A metal's adatom takes a ligand from the terrace and desorbs (the element that it takes: F; the atoms of that element that it already has: 0; its other ligands, which are O atoms: 1; the atoms of that element on the cell's terrace: 1)", "what_changes": "the metal and its face", "here": "Ta on Ta(110)"}, {"series": "A metal's adatom takes a ligand from the terrace and desorbs (the metal and its face: Ta on Ta(110); the atoms of that element that it already has: 0; its other ligands, which are O atoms: 1; the atoms of that element on the cell's terrace: 1)", "what_changes": "the element that it takes", "here": "F"}, {"series": "A metal's adatom takes a ligand from the terrace and desorbs (the metal and its face: Ta on Ta(110); the element that it takes: F; its other ligands, which are O atoms: 1; the atoms of that element on the cell's terrace: 1)", "what_changes": "the atoms of that element that it already has", "here": 0}, {"series": "A metal's adatom takes a ligand from the terrace and desorbs (the metal and its face: Ta on Ta(110); the element that it takes: F; the atoms of that element that it already has: 0; the atoms of that element on the cell's terrace: 1)", "what_changes": "its other ligands, which are O atoms", "here": 1}, {"series": "A metal's adatom takes a ligand from the terrace and desorbs (the metal and its face: Ta on Ta(110); the element that it takes: F; the atoms of that element that it already has: 0; its other ligands, which are O atoms: 1)", "what_changes": "the atoms of that element on the cell's terrace", "here": 1}], "method": {"slab": "The slab was cut from the bulk crystal, with 4 atomic layers. The lowest 2 are held at the bulk's places. For this record DFT relaxed all but the 32 held atoms of the slab's 67 (Ta₆₅OF), in a periodic cell of 11.41 by 11.41 Å at 109° (1.23 nm²) that is 22.5 Å high.", "dft": "Plane-wave PAW DFT, with a cutoff of 570 eV (around which the plane waves fade out), a 3×3 mesh of k-points shifted from Γ by 0.5 and 0.5 of a step, Gaussian smearing of 0.2 eV and a dipole correction. Each gas is one molecule in a box, at the same cutoff. Structures were converged on r²SCAN+rVV10's own forces, to 0.03 eV/Å unless a doubt says otherwise, by our optimiser, in which a learned potential only chooses the next point. Each energy is then a single point with a search for lower electronic states, magnetic ones included. The values in rev-vdW-DF2 and RPBE are such single points on r²SCAN+rVV10's structures, and not those methods' own minima or saddles. RPBE has no dispersion term, so can put a state that dispersion binds, as it does a large adsorbed molecule, far too high.", "search": "Paths were searched with the potential PET-MAD (PET-MAD-S 1.6, learned from r²SCAN without spin), with D3(BJ) added. From 2 choices of reacting atoms it relaxed 97 poses with the bonds half made, tried to climb from 6 of them to saddles, and drove the bonds from 10 other starts, and found 16 paths, repeats included. The choices were of these sorts: with F pulled along the terrace; with F pulled off the terrace. 6 of the lowest paths were then tried in DFT. The record gives the lowest, preferring those without side reactions. Each saddle has a negative curvature in DFT, and was followed down on both sides. A lower path, or another reaction altogether, may exist. Beside those counts, a second search from 25 new starts, with another learned potential, offered DFT two further paths. The path leaves out a move of over 1 Å on the terrace. So a learned potential tried 245 hops, turns and uptakes, in search of a whole route, with any minima that the terrace's symmetry or an exchange of like atoms relates taken as one. DFT sized 2 routes, by a few steps of relaxation at new minima, and across the proposed modes of new saddles.", "zero_point_terms": "They are harmonic, from the vibrations of 7 atoms at and around the reacting bonds, with all the others held.", "warnings": "The optimiser's points go through the program's interface for dynamics, which can warn of a trajectory's energy whenever the search jumps to an unrelated structure. A real change of electronic state at a given structure shows against its single point, and is then listed as a doubt."}, "known_errors": ["This sort of step hasn't been checked against measurements. In a related check of 14 measured bonds of H, O, Cl and I atoms to metals, r²SCAN+rVV10 overbound by a mean 12% (28% in the four with a halogen), where RPBE erred by 5%.", "In 25 such steps whose site and path were searched again, from other seeds and harder, the barrier moved by a mean 0.09 eV (16%). It fell by 0.1 to 0.2 eV in four, and rose by 0.1 to 0.5 eV in six. ", "Energies are electronic ones, extrapolated to no smearing, with no zero-point, thermal or entropy terms and no spin–orbit coupling. They hold for this slab and coverage, and the slab's size wasn't varied for this case.", "The adatom stands for one that a step edge, an ion or earlier etching has supplied, and the cost of making it isn't included. Real metals often etch through a thicker reacted layer, or as dimers and trimers, which weren't calculated."], "doubts": ["Some of these results are doubtful; see the notes after them."], "reacting_bonds": {"mechanism_searched": "The adatom binds one more F, which may also stay bound to the terrace. The path ends at the adsorbed TaOF, if that has a minimum, and the desorption is then given only as an energy.", "bonds_to_form": ["Ta65–F67"], "bonds_free_to_break_or_stay": ["Ta56–F67", "Ta57–F67"]}, "outcome": "One saddle was found on the path. The step's largest rise is from the path's end to the products apart. The barrier counts from before a move of 4.1 Å to the path's start, whose own saddle wasn't located. At the path's end the new ligand is on 1 terrace atom.", "values": [{"quantity": "barrier", "definition": "The energy of the saddle less that of the surface before the step. The path itself starts 0.22 eV above the latter, and no saddle between those two was converged.", "eV": {"r²SCAN+rVV10": 0.52, "rev-vdW-DF2": 0.46, "RPBE": 0.5}, "agreement": "The slab's 2 methods with dispersion span 0.06 eV, or 12% of r²SCAN+rVV10's value.", "zero_point_term_to_add_eV": {"r²SCAN+rVV10": -0.02}}, {"quantity": "reverse barrier", "definition": "The energy of the saddle less that of the path's end.", "eV": {"r²SCAN+rVV10": 0.69, "rev-vdW-DF2": 0.72, "RPBE": 0.76}, "agreement": "The slab's 2 methods with dispersion span 0.03 eV, or 4% of r²SCAN+rVV10's value.", "zero_point_term_to_add_eV": {"r²SCAN+rVV10": -0.01}}, {"quantity": "largest rise", "definition": "Each method's own largest rise from one state to a later one, between the reactants and the products, among the states that it calculated. In r²SCAN+rVV10 it's from the path's end to the products apart.", "eV": {"r²SCAN+rVV10": 6.02, "rev-vdW-DF2": 5.43, "RPBE": 4.32}, "agreement": "The slab's 2 methods with dispersion span 0.59 eV, or 10% of r²SCAN+rVV10's value.", "zero_point_term_to_add_eV": {"r²SCAN+rVV10": -0.03}}, {"quantity": "reaction energy", "definition": "The energy of the products apart less that of the surface before the step. It's negative where the step releases energy. The surface after was relaxed from this path's end, and may not be in its lowest form.", "eV": {"r²SCAN+rVV10": 5.86, "rev-vdW-DF2": 5.17, "RPBE": 4.06}, "agreement": "The slab's 2 methods with dispersion agree on the sign, and span 0.69 eV, or 12% of r²SCAN+rVV10's value. RPBE, without dispersion, has the same sign as r²SCAN+rVV10.", "zero_point_term_to_add_eV": {"r²SCAN+rVV10": -0.04}}, {"quantity": "reaction energy before anything leaves", "definition": "The energy of the path's end less that of the surface before the step. The path's end may not be the adsorbed product's lowest form.", "eV": {"r²SCAN+rVV10": -0.17, "rev-vdW-DF2": -0.26, "RPBE": -0.26}, "agreement": "The slab's 2 methods with dispersion agree on the sign, and span 0.09 eV, or 53% of r²SCAN+rVV10's value. RPBE, without dispersion, has the same sign as r²SCAN+rVV10.", "zero_point_term_to_add_eV": {"r²SCAN+rVV10": -0.01}}, {"quantity": "desorption energy of what leaves", "definition": "The energy of the products apart less that of the path's end. It includes the surface's relaxation afterwards, and no barrier to it was searched for. The path's end may not be the adsorbed product's lowest form.", "eV": {"r²SCAN+rVV10": 6.02, "rev-vdW-DF2": 5.43, "RPBE": 4.32}, "agreement": "The slab's 2 methods with dispersion agree on the sign, and span 0.59 eV, or 10% of r²SCAN+rVV10's value. RPBE, without dispersion, has the same sign as r²SCAN+rVV10.", "zero_point_term_to_add_eV": {"r²SCAN+rVV10": -0.03}}, {"quantity": "reaction energy to the lowest adsorbed product found", "definition": "The energy of the lowest adsorbed product of a separate search, to which no path was calculated, less that of the surface before the step. In it the adatom is on 4 terrace atoms, and has F at 1.88 Å (clear of the terrace) and O at 1.93 Å (on 2 terrace atoms).", "eV": {"r²SCAN+rVV10": -0.3, "rev-vdW-DF2": -0.42, "RPBE": -0.64}, "agreement": "The slab's 2 methods with dispersion agree on the sign, and span 0.12 eV, or 40% of r²SCAN+rVV10's value. RPBE, without dispersion, has the same sign as r²SCAN+rVV10."}, {"quantity": "desorption energy from the lowest adsorbed product found", "definition": "The energy of the products apart less that of this adsorbed product. No barrier to it was searched for.", "eV": {"r²SCAN+rVV10": 6.16, "rev-vdW-DF2": 5.59, "RPBE": 4.7}, "agreement": "The slab's 2 methods with dispersion agree on the sign, and span 0.57 eV, or 9% of r²SCAN+rVV10's value. RPBE, without dispersion, has the same sign as r²SCAN+rVV10."}], "rate_constants": {"about": "log₁₀ of rates in s⁻¹ over one saddle at one site, by harmonic transition-state theory. Each takes its method's energies, and r²SCAN+rVV10's quantum vibrations of the atoms that the zero-point terms cover, with those under 50 cm⁻¹ raised to that. The spread is that of the methods with dispersion. It isn't the whole error, since tunnelling, other paths, anharmonic motion and the other atoms' entropy are left out. None is given where a barrier is too low for the theory, or from a molecule that the method binds by under 3kT. They haven't been checked against measurements, and aren't rates of growth or etching.", "tables": [{"of": "From the surface before the step over the saddle. The products lie above this saddle, so the whole step can be far slower.", "rates": [{"celsius": 25, "log10_per_second": {"r²SCAN+rVV10": 4.0, "rev-vdW-DF2": 5.1, "RPBE": 4.4}, "spread_in_decades": 1.1}, {"celsius": 250, "log10_per_second": {"r²SCAN+rVV10": 7.8, "rev-vdW-DF2": 8.4, "RPBE": 8.0}, "spread_in_decades": 0.6}, {"celsius": 600, "log10_per_second": {"r²SCAN+rVV10": 9.8, "rev-vdW-DF2": 10.1, "RPBE": 9.9}, "spread_in_decades": 0.3}]}, {"of": "Backwards from the path's end over the saddle.", "rates": [{"celsius": 25, "log10_per_second": {"r²SCAN+rVV10": 1.0, "rev-vdW-DF2": 0.4, "RPBE": -0.3}, "spread_in_decades": 0.6}, {"celsius": 250, "log10_per_second": {"r²SCAN+rVV10": 6.0, "rev-vdW-DF2": 5.6, "RPBE": 5.2}, "spread_in_decades": 0.4}, {"celsius": 600, "log10_per_second": {"r²SCAN+rVV10": 8.6, "rev-vdW-DF2": 8.4, "RPBE": 8.2}, "spread_in_decades": 0.2}]}]}, "states": {"about": "All of these are r²SCAN+rVV10's, unless a key names another method. An atom's number is its place in the cell, and a bonded neighbour is any atom within about 1.3 times the sum of the covalent radii, which at a saddle can be a mere contact. Energies count from the surface before the step, with any arriving gas far away. An imaginary wavenumber is from DFT's curvature along a direction that the optimiser's model gave, so its size is a lower limit. Where a molecule has no bound empty level, its LUMO is a state of its box. A d band's centre is taken from 10 eV below the Fermi level to 5 eV above. The dipole is the whole cell's, and is positive where its positive end is on top.", "in_order": [{"state": "the surface before the step", "is": "a minimum", "energy_eV": 0.0, "lengths_Å": {"Ta65–F67": 4.67, "Ta56–F67": 2.12, "Ta57–F67": 4.42}, "bonded_neighbours_Å": {"Ta56": "F67 2.12, 10 Ta at 2.80 to 3.46", "Ta57": "10 Ta at 2.76 to 3.34", "Ta65": "O66 1.90, Ta54 2.51, Ta50 2.78, Ta49 2.98, Ta53 3.13", "F67": "Ta52 2.10, Ta56 2.12"}, "bader_charges_e": {"Ta56": 0.24, "Ta57": -0.12, "Ta65": 0.46, "F67": -0.77}, "work_function_eV": 4.41, "d_band_centres_from_the_fermi_level_eV": {"Ta56": 0.58, "Ta57": 0.64, "Ta65": 0.49}, "dipole_e_Å": 0.42}, {"state": "the path's start", "is": "a minimum", "energy_eV": 0.22, "lengths_Å": {"Ta65–F67": 3.43, "Ta56–F67": 4.05, "Ta57–F67": 2.13}, "other_bonds_since_the_reactants": "Ta50–O66, Ta53–F67 and Ta58–F67 formed, and Ta52–F67 and Ta53–O66 parted"}, {"state": "the saddle", "is": "a saddle", "energy_eV": 0.52, "lengths_Å": {"Ta65–F67": 2.37, "Ta56–F67": 4.12, "Ta57–F67": 2.63}, "angles_deg": {"Ta56–F67–Ta65": 104, "Ta57–F67–Ta65": 143}, "imaginary_wavenumber_per_cm": 135, "bonded_neighbours_Å": {"Ta56": "10 Ta at 2.71 to 3.33", "Ta57": "F67 2.63, 10 Ta at 2.75 to 3.33", "Ta65": "O66 1.92, F67 2.37, Ta54 2.50, Ta53 2.74, Ta49 2.99, Ta50 3.24, Ta58 3.65", "F67": "Ta53 2.30, Ta65 2.37, Ta58 2.38, Ta57 2.63"}, "bader_charges_e": {"Ta56": -0.15, "Ta57": -0.04, "Ta65": 0.72, "F67": -0.82}, "work_function_eV": 4.43, "dipole_e_Å": 0.41, "other_bonds_since_the_reactants": "Ta50–O66, Ta53–F67 and Ta58–F67 formed, and Ta52–F67 and Ta53–O66 parted"}, {"state": "the path's end", "is": "a minimum", "energy_eV": -0.17, "lengths_Å": {"Ta65–F67": 1.99, "Ta56–F67": 4.03, "Ta57–F67": 4.05}, "bonded_neighbours_Å": {"Ta56": "10 Ta at 2.77 to 3.34", "Ta57": "10 Ta at 2.77 to 3.34", "Ta65": "F67 1.99, O66 2.04, Ta49 2.61, Ta54 2.68, Ta53 2.92, Ta50 3.05", "F67": "Ta65 1.99, Ta53 2.22"}, "bader_charges_e": {"Ta56": -0.15, "Ta57": -0.14, "Ta65": 0.75, "F67": -0.76}, "work_function_eV": 4.48, "dipole_e_Å": 0.37, "other_bonds_since_the_reactants": "Ta50–O66, Ta53–F67 and Ta61–O66 formed, and Ta52–F67 and Ta53–O66 parted"}, {"state": "the surface after the step", "is": "a minimum", "bonded_neighbours_Å": {"Ta56": "10 Ta at 2.78 to 3.29", "Ta57": "10 Ta at 2.78 to 3.29"}, "bader_charges_e": {"Ta56": -0.13, "Ta57": -0.13}, "work_function_eV": 4.98, "dipole_e_Å": 0.04}, {"state": "the leaving gas", "is": "a molecule of TaOF", "lengths_Å": {"Ta65–F67": 1.85}, "bonded_neighbours_Å": {"Ta65": "O66 1.70, F67 1.85", "F67": "Ta65 1.85"}, "bader_charges_e": {"Ta65": 1.6, "F67": -0.67}, "homo_lumo_gap_eV": {"r²SCAN+rVV10": 2.16}}]}, "structures": {"about": "Positions in Å of the reacting groups and the atoms that hold them, with the vacuum along +z. The minima and saddles are r²SCAN+rVV10's. The slab is periodic in its plane, so two bonded atoms may be printed a cell apart.", "the path's start": "Ta49 3.79 5.30 12.89; Ta50 2.89 8.11 13.00; Ta53 6.56 5.38 13.01; Ta54 5.78 8.23 12.73; Ta56 7.68 2.65 12.89; Ta57 9.58 5.29 12.91; Ta58 8.57 8.06 12.99; Ta61 0.89 5.35 12.91; Ta65 5.10 7.04 14.84; O66 3.28 6.64 14.46; F67 8.43 6.35 14.35", "the saddle": "Ta49 3.82 5.35 12.98; Ta50 2.95 8.10 13.07; Ta53 6.60 5.33 12.93; Ta54 5.78 8.30 12.61; Ta56 7.65 2.65 12.90; Ta57 9.53 5.33 12.92; Ta58 8.54 8.07 13.02; Ta61 0.87 5.35 12.89; Ta65 5.51 7.05 14.77; O66 3.63 6.72 14.57; F67 7.79 6.42 14.57", "the path's end": "Ta49 3.85 5.23 12.76; Ta50 2.84 8.08 12.94; Ta53 6.72 5.34 13.14; Ta54 5.68 8.11 12.88; Ta56 7.66 2.65 12.89; Ta57 9.60 5.37 12.91; Ta58 8.54 8.04 12.90; Ta61 1.08 5.45 13.04; Ta65 4.69 6.57 14.84; O66 2.74 6.47 14.25; F67 6.35 5.58 15.31"}, "notes_on_the_results": {"doubts": ["As the surface before the step was relaxed, Ta53–F67 parted, so it may differ from its description."]}, "run_times": ["search for an adatom's site with the learned potential PET-MAD and D3(BJ), 2 runs (67 atoms): 243 to 252 s each on 16 vCPUs (AMD EPYC).", "r²SCAN+rVV10 relaxation, with the learned potential PET-MAD choosing the steps, 7 runs (64 to 67 atoms): 321 to 1,311 s each on 16 vCPUs (AMD EPYC, AMD EPYC 9755, Intel Xeon, Intel Xeon 6975P-C).", "r²SCAN+rVV10 single point, with a search for lower electronic states, 7 runs (64 to 67 atoms): 2,089 to 9,045 s each on 16 vCPUs (AMD EPYC, AMD EPYC 9755, Intel Xeon, Intel Xeon 6975P-C).", "r²SCAN+rVV10 relaxations of a molecule in the DFT code, from several shapes and spins (3 atoms): 353 s on 8 vCPUs (AMD EPYC).", "search for the step's paths with the learned potential PET-MAD and D3(BJ) (67 atoms): 365 s on 16 vCPUs (AMD EPYC).", "starts for a second search with the learned potential PET-MAD and D3(BJ) (67 atoms): 184 s on 8 vCPUs (AMD EPYC).", "searches for saddles and their ends with a learned potential, and not DFT, 6 runs (67 atoms): 6 to 108 s each on one shared H100.", "single points on a second search's paths with the learned potential PET-MAD and D3(BJ) (67 atoms): 44 s on 4 vCPUs (AMD EPYC).", "r²SCAN+rVV10 relaxation, with the learned potential PET-MAD choosing the steps, 2 runs (67 atoms): 1,533 to 1,913 s each on 32 vCPUs (Intel Xeon).", "r²SCAN+rVV10 single point, with a search for lower electronic states, 5 runs (67 atoms): 984 to 1,751 s each on 32 vCPUs (AMD EPYC, Intel Xeon, Intel Xeon 6975P-C).", "a run of the DFT code that needed more memory (67 atoms): 25,536 s on 32 vCPUs (Intel Xeon).", "r²SCAN+rVV10 search for saddles and their ends in the DFT code, with the learned potential PET-MAD choosing the steps (67 atoms): 36,351 s on 60 vCPUs (Intel Xeon).", "r²SCAN+rVV10 relaxation of a molecule in the DFT code, with the learned potential PET-MAD choosing the steps, 2 runs (3 atoms): 135 to 263 s each on 8 vCPUs (AMD EPYC, AMD EPYC 9755).", "r²SCAN+rVV10 single point of a molecule in the DFT code, with a search for lower electronic states, 2 runs (3 atoms): 124 to 236 s each on 8 vCPUs (AMD EPYC 9755, Intel Xeon).", "rev-vdW-DF2 single point of a molecule in the DFT code, with a search for lower electronic states (3 atoms): 116 s on 8 vCPUs (AMD EPYC 9755).", "RPBE single point of a molecule in the DFT code, with a search for lower electronic states (3 atoms): 37 s on 8 vCPUs (AMD EPYC 9755).", "rev-vdW-DF2 single point, with a search for lower electronic states, 2 runs (67 atoms): 1,449 to 1,643 s each on 16 vCPUs (AMD EPYC 9755).", "RPBE single point, with a search for lower electronic states, 2 runs (67 atoms): 1,212 to 1,262 s each on 16 vCPUs (AMD EPYC 9755).", "rev-vdW-DF2 single points on 3 structures in the DFT code, with a search for lower electronic states (67 atoms): 3,737 s on 16 vCPUs (Intel Xeon 6975P-C).", "RPBE single points on 3 structures in the DFT code, with a search for lower electronic states (67 atoms): 2,798 s on 16 vCPUs (Intel Xeon 6975P-C).", "r²SCAN+rVV10 force constants by finite differences in the DFT code, 4 runs (64 to 67 atoms): 2,325 to 5,408 s each on 16 vCPUs (AMD EPYC 9755, Intel Xeon 6975P-C).", "r²SCAN+rVV10 force constants by finite differences in the DFT code (3 atoms): 69 s on 8 vCPUs (AMD EPYC 9755).", "relaxations with a learned potential, and not DFT (67 atoms): 1 s on one shared H100.", "r²SCAN+rVV10 rough relaxation of a proposed minimum in the DFT code, with the learned potential PET-MAD choosing the steps, 3 runs (67 atoms): 1,247 to 3,178 s each on 32 vCPUs (AMD EPYC 9755).", "r²SCAN+rVV10 rough relaxation of a proposed saddle across its mode in the DFT code, with the learned potential PET-MAD choosing the steps, 3 runs (67 atoms): 1,238 to 3,200 s each on 32 vCPUs (AMD EPYC 9755)."]}